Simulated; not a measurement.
{"formula": "NaCa2IO6", "space_group": "P2_1/c", "property": "surface energy and band edges", "of": {"face": "(0 0 1)", "terminations": ["O, with NaI at 0.36 Å beneath it as cut", "O, with O at 1.18 Å and Ca at 1.36 Å beneath it as cut"]}, "method": {"name": "r²SCAN on a slab", "program": "dft"}, "notes": ["The cut breaks 9.4 Ca–O (2.37 to 2.71 Å), 6.3 I–O (1.88 to 1.89 Å) and 6.3 Na–O (2.33 to 2.36 Å) bonds per nm², besides 6.3 Ca–O (2.99 Å) contacts, for the two new faces together.", "The slab's two sides differ, so its energy and stress are their means, and any pair of numbers is in the order of the terminations.", "The slab is bare and stoichiometric. A learned potential (PET-OMat) chose its cut.", "The values leave out spin–orbit coupling.", "The remaining notes are on the crystal's structure and ground state.", "The gap in r²SCAN is typically 20 to 30% too narrow, by our tests."], "caution": "Some of these results are doubtful; see the notes after them.", "values": {"mean_surface_energy_J_per_m2": null, "ionisation_energy_eV": null, "electron_affinity_eV": null}, "structure": {"cell": {"a": 5.517, "b": 5.797, "c": 9.566, "beta": 124.07}, "sites": [["Na", "2a", 0, 0, 0], ["Ca", "4e", 0.2246, 0.0593, 0.7436], ["I", "2d", 0.5, 0, 0.5], ["O", "4e", 0.1769, 0.1749, 0.4543], ["O", "4e", 0.2636, 0.7333, 0.4276], ["O", "4e", 0.3933, 0.0565, 0.2789]], "relaxed_in": "r²SCAN", "starting_structure": "a calculated one from the Materials Project", "slab": {"atoms": 60, "thickness_A": 23.8, "surface_cell": {"a": 5.52, "b": 5.8, "gamma": 90.0}}}, "ground_state": {"method": "r²SCAN", "program": "dft", "energy_above_hull_meV_per_atom": 0, "magnetic_order": "none"}, "notes_on_the_results": {"notes": ["As cut, the slab has an electric field inside, from a polar cut or from charge that passes between its sides, and it wasn't relaxed. Another termination of this face needn't have one. Such a field tilts a slab's levels, and makes its energy depend on its thickness. So its figures are unreliable, and none is given as a value."], "on_the_method": {"known_error": "None applies, since it gives no value."}}, "run_times": {"this_property": ["The learned potential PET-OMat, first guess at the structure, which DFT may not use (20 atoms): 8 s on 4 vCPUs (Intel Xeon).", "The learned potential PET-OMat, screening and relaxations of candidate slabs, 3 runs (at most 128 atoms): from 95 s (1 face) to 10 min (14 faces) on 16 vCPUs, summing to 14 min.", "r²SCAN relaxation in a fixed cell, 6 runs (cell with vacuum): from 15 s (60 atoms, 9 k-points, 5 steps) to 4.3 min (200 atoms, 4 k-points, 8 steps) on 16 vCPUs, summing to 7.1 min.", "r²SCAN single point, 8 runs (cell with vacuum): from 17 s (60 atoms, 12 k-points) to 3.2 min (200 atoms, 4 k-points) on 16 vCPUs, summing to 7.3 min.", "r²SCAN single point, 5 runs: from 12 s (20 atoms, 60 k-points) to 69 s (40 atoms, 9 k-points, cell with vacuum) on 4 vCPUs (Intel Xeon), summing to 3.0 min.", "r²SCAN single point with band energies, 3 runs (cell with vacuum): from 96 s (60 atoms, 16 k-points, bands at 28 k-points) to 10 min (200 atoms, 4 k-points, bands at 14 k-points) on 16 vCPUs (Intel Xeon), summing to 14 min.", "r²SCAN single point with band energies, 2 runs (20 atoms, bands at 1 k-point): 16 s (24 k-points) and 19 s (36 k-points) on 4 vCPUs (Intel Xeon).", "HSE06 single point with band energies (20 atoms, 24 k-points, bands at 3 k-points): 24 s on 16 vCPUs (Intel Xeon).", "HSE06 single point, 3 runs (cell with vacuum): from 71 s (40 atoms, 9 k-points) to 6.6 min (120 atoms, 4 k-points) on 16 vCPUs (Intel Xeon), summing to 9.0 min.", "Together these used 14 vCPU-hours.", "These runs were for 4 cuts of its faces together."]}}